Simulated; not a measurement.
{"title": "Diffusion of H through CsCl-type RuSi, as an interstitial", "series": ["H in silicides, between the sites", "Light impurities in CsCl-type RuSi, between the sites"], "method": "Plane-wave PAW DFT in VASP 6.6.1, in a neutral periodic cell of the ideal crystal, of fixed size, with no spin–orbit coupling. The supercells have no spin, though PBEsol tested the guest's main structures for a moment. The learned potentials PET-OMat-S 1.0 and PET-MAD-S 1.6 proposed structures and shaped the optimiser's steps, and give none of the values. r²SCAN relaxed them with quicker settings: a coarse 2×2×2 k-mesh, a smearing of 0.2 eV, a cutoff of 400 eV, and softer PAW datasets, some with fewer semicore shells. Those also gave the guest's force constants, by central differences with the host held still. Its final energies are single points at 500 eV, with the recommended or harder datasets, on a 5×5×5 mesh in the coarse mesh's density (Harris's energy), extrapolated from a smearing of 0.1 eV to none. For those each structure was given any symmetry that it had within 0.1 Å, and stretched to those datasets' lattice, which was relaxed at 800 eV. r²SCAN+rVV10, PBEsol and RPBE gave single points at those structures on the coarse mesh, stretched to each one's own lattice (for r²SCAN+rVV10 only to first order, by the pressure), and take r²SCAN's correction for the mesh and its force constants. Each relaxed its own gases and elements.", "search": "Between them the potentials found 10 forms and tried 94 paths. r²SCAN's runs on those that could matter numbered 9 for single points, 4 for relaxations and 4 for searches for saddles. Each new saddle that converged was followed down to its ends. Twenty random cases were searched again, harder and from another seed but with the same potentials. They gave no path that was over 0.02 eV (1%) lower. The guest may push out a host atom that stays near, but the crystal has no other defect. In a real film, grain boundaries are often much faster than the lattice.", "definitions": "A migration barrier is the highest saddle of the lowest path found on which the guest can travel without end in those directions, over its lowest form. Directions are on the conventional cell's three axes. The diffusivity is a lone interstitial's, from harmonic transition-state theory for each hop found, summed over the crystal's network of them. It counts only the guest's own vibrations, and leaves out the host's, tunnelling, recrossing, expansion, melting and changes of phase. The theory fails where a barrier is under a few kT, and an error of 0.1 eV is 0.75 decades at 400 °C. The activation energy and D₀ are those of the tangent to ln D against 1/kT. The permeability is the interstitials' steady flux times a film's thickness, with 1 bar of each named gas on one side and no guest on the other. It assumes a dilute solution, surfaces in equilibrium with the gases, and that no compound of the guest forms, so under a reactive gas it's only a coefficient, to be scaled down to the guest's real activity. A relaxation volume is the defect's swelling of the crystal at a fixed shape: the rise in the cell's pressure times its volume, over the bulk modulus for an even scaling of the perfect crystal. A free crystal's can differ much where the crystal is anisotropic or its atoms shift under pressure, and a small one even in sign. The strain energy is roughly what the even swelling would release, and hasn't been taken off.", "known_errors": "The main method was set against measurements of hydrogen in compounds: 1 of its activation energies was off by 22% (0.10 eV too high). That had too few cases for a verdict. Any other quantity here is unchecked. In tests, a still finer mesh moved barriers by up to 0.04 eV (3%) in eight cases, harder datasets at 600 eV by up to 0.01 eV (1%) in six, and a self-consistent density by as much in five. The fine mesh's own correction can be 0.2 eV (about 10%), so the path that the coarse one chose may not be quite the lowest. The cell's size wasn't tested. Relaxation volumes come from the coarse mesh, and were up to 12% off for five interstitials, and probably about 20% for copper's vacancy, though one doubtful test gave 50%. A hop that seemed to lie well under the highest had only one single point, which can miss its top.", "doubts": ["Some of these results are doubtful; see the notes after them."], "host": {"name": "CsCl-type RuSi", "structure": "CsCl type", "space_group": "Pm-3m (221)", "r²SCAN lattice constants, Å": [2.916, 2.916, 2.916], "r²SCAN bulk modulus, under a uniform stretch with no relaxation, GPa": 280, "supercell": "108 sites, about 12 Å or more from their images", "formation energy, eV per atom": {"r²SCAN": -0.64, "r²SCAN+rVV10": -0.66, "PBEsol": -0.72, "RPBE": -0.61}, "r²SCAN mean Bader charges, e": {"Ru": -0.78, "Si": 0.78}}, "traps": "In r²SCAN, the Ru vacancy binds this guest by 1.00 eV. In r²SCAN, the Si vacancy binds this guest by 1.23 eV. With vacancies in equilibrium, r²SCAN has at most about 10^-8 of the guests as interstitials at 400 °C. So a measured diffusivity would be that much lower, unless the guest moves faster with vacancies, which wasn't calculated. Such traps lower the effective diffusivity, but not the steady permeation by interstitials.", "values": {"migration barrier in all three dimensions, eV": {"static": {"r²SCAN": 0.17, "r²SCAN+rVV10": 0.17, "PBEsol": 0.17, "RPBE": 0.16}, "with zero-point energies": {"r²SCAN": 0.11, "r²SCAN+rVV10": 0.11, "PBEsol": 0.1, "RPBE": 0.1}}, "agreement": "r²SCAN, r²SCAN+rVV10, PBEsol and RPBE put the lowest static barrier from 0.16 to 0.17 eV, a spread of 6% of r²SCAN's value.", "diffusivity": {"log₁₀ D, with D in m²/s": {"100 °C": {"r²SCAN": -8.5, "r²SCAN+rVV10": -8.5, "PBEsol": -8.4, "RPBE": -8.4}, "400 °C": {"r²SCAN": -7.7, "r²SCAN+rVV10": -7.7, "PBEsol": -7.7, "RPBE": -7.6}, "800 °C": {"r²SCAN": -7.4, "r²SCAN+rVV10": -7.4, "PBEsol": -7.3, "RPBE": -7.3}}, "activation energy at 400 °C, eV": {"r²SCAN": 0.13, "r²SCAN+rVV10": 0.13, "PBEsol": 0.12, "RPBE": 0.12}, "log₁₀ D₀ at 400 °C, with D₀ in m²/s": {"r²SCAN": -6.7, "r²SCAN+rVV10": -6.7, "PBEsol": -6.8, "RPBE": -6.8}}, "r²SCAN's diffusivity of deuterium over that of H": {"100 °C": 0.54, "400 °C": 0.65, "800 °C": 0.69}, "log₁₀ of the permeability, in atoms m⁻¹ s⁻¹": {"under H₂": {"100 °C": {"r²SCAN": -8.7, "r²SCAN+rVV10": -8.4, "PBEsol": -4.8, "RPBE": -7.7}, "400 °C": {"r²SCAN": 3.9, "r²SCAN+rVV10": 4.0, "PBEsol": 6.0, "RPBE": 4.4}, "800 °C": {"r²SCAN": 9.6, "r²SCAN+rVV10": 9.7, "PBEsol": 11.0, "RPBE": 10.0}}}}, "the lowest form, in r²SCAN": {"form": "The guest lies 1.61 Å from the nearest site, which is one of Ru.", "guest's nearest atoms' distances, Å": {"Ru": [1.68, 1.68], "Si": [1.82, 1.82]}, "guest's Bader charge, e": -0.43, "guest's Bader volume, Å³": 3.1, "quanta of the guest's vibrations, meV": [98, 135, 220], "relaxation volume, Å³": 4.8, "strain energy of the fixed cell, eV": 0.02, "atoms around the guest (x y z from it, Å)": "Ru 0.72 -1.52 0.00; Ru 0.72 1.52 0.00; Si -0.86 0.00 1.60; Si -0.86 0.00 -1.60; Si 2.18 0.00 -1.48; Si 2.18 0.00 1.48; Ru -2.21 1.46 0.00; Ru -2.21 -1.46 0.00; Ru 0.68 1.46 2.91; Ru 0.68 -1.46 2.91; Ru 0.68 1.46 -2.91; Ru 0.68 -1.46 -2.91; Si -0.77 -2.93 -1.47; Si -0.77 -2.93 1.47; Si -0.77 2.93 -1.47; Si -0.77 2.93 1.47"}, "the highest saddle for travel in all three dimensions, in r²SCAN": {"on a hop in which": "the guest moves 1.09 Å", "form": "The guest lies 1.53 Å from the nearest site, which is one of Si.", "guest's nearest atoms' distances, Å": {"Ru": [1.68, 2.09, 2.09], "Si": [1.74, 1.74]}, "guest's Bader charge, e": -0.49, "guest's Bader volume, Å³": 3.3, "quanta of the guest's vibrations across the path, meV": [151, 179], "relaxation volume, Å³": 4.7, "strain energy of the fixed cell, eV": 0.01, "atoms around the guest (x y z from it, Å)": "Ru 1.19 1.19 0.00; Si -0.37 -0.37 1.66; Si -0.37 -0.37 -1.66; Ru 1.13 -1.76 0.00; Ru -1.76 1.13 0.00; Ru -1.79 -1.79 0.00; Si -0.32 2.61 -1.47; Si 2.61 -0.32 -1.47; Si 2.61 -0.32 1.47; Si -0.32 2.61 1.47; Ru 1.14 1.14 2.92; Ru 1.14 1.14 -2.92"}, "path": {"about": "These hops can be repeated without end, with any steps between forms that differ by under 0.35 Å, which are taken to have no barrier and aren't listed. Energies here are r²SCAN's with the quicker settings, which can be 0.1 eV or more off, over form A, which is the lowest. A form with no energy wasn't fully relaxed in DFT, and its shape may be a learned potential's.", "forms": {"A": {"energy, eV": 0.0, "form": "The guest lies 1.61 Å from the nearest site, which is one of Ru.", "guest's nearest atoms' distances, Å": {"Ru": [1.68, 1.68], "Si": [1.82, 1.82]}}}, "hops": [{"from": "A", "to": "A", "in which": "the guest moves 0.97 Å", "top, eV": 0.04}, {"from": "A", "to": "A", "in which": "the guest moves 1.09 Å", "top, eV": 0.18}]}, "notes_on_the_results": {"doubts": ["With zero-point energies the barrier is under 2 kT at 400 °C, so the diffusivities are only rough."]}, "run_times": ["a perfect crystal, relaxed in r²SCAN in VASP, 4 runs (2 atoms): 43 to 171 s each on 32 vCPUs (AMD EPYC, Intel Xeon).", "a perfect crystal, relaxed in PBEsol in VASP, 3 runs (2 atoms): 35 to 61 s each on 32 vCPUs (AMD EPYC, Intel Xeon).", "a perfect crystal, relaxed in RPBE in VASP, 3 runs (2 atoms): 33 to 104 s each on 32 vCPUs (AMD EPYC, Intel Xeon).", "a perfect crystal, relaxed in r²SCAN+rVV10 in VASP, 3 runs (2 atoms): 77 to 169 s each on 32 vCPUs (AMD EPYC, Intel Xeon).", "a reference gas, relaxed in r²SCAN in VASP, with its vibrations (2 atoms): 197 s on 16 vCPUs (AMD EPYC).", "a reference gas, relaxed in PBEsol in VASP, with its vibrations (2 atoms): 195 s on 16 vCPUs (AMD EPYC).", "a reference gas, relaxed in RPBE in VASP, with its vibrations (2 atoms): 90 s on 16 vCPUs (AMD EPYC).", "a reference gas, relaxed in r²SCAN+rVV10 in VASP, with its vibrations (2 atoms): 550 s on 16 vCPUs (AMD EPYC).", "single points in r²SCAN and r²SCAN+rVV10 in VASP, with Bader charges by critic2, and r²SCAN's levels on the fine mesh, 4 runs (108 to 109 atoms): 2,591 to 4,237 s each on 32 vCPUs (AMD EPYC, Intel Xeon).", "a PBEsol single point in VASP, on the coarse mesh, 4 runs (108 to 109 atoms): 403 to 757 s each on 16 vCPUs (AMD EPYC, Intel Xeon).", "a RPBE single point in VASP, on the coarse mesh, 4 runs (108 to 109 atoms): 576 to 973 s each on 16 vCPUs (AMD EPYC, Intel Xeon).", "a search for forms and paths with the learned potential PET-OMat-S 1.0, which only proposes structures (109 atoms): 1,099 s on 8 vCPUs (AMD EPYC).", "a search for forms and paths with the learned potential PET-MAD-S 1.6, which only proposes structures (109 atoms): 794 s on 8 vCPUs (AMD EPYC).", "the choice of the next runs, with any further paths from the learned potential PET-OMat-S 1.0, 4 runs: 2 to 5 s each on 4 vCPUs (AMD EPYC, Intel Xeon).", "a r²SCAN single point in VASP, to screen a proposed structure, 9 runs (109 atoms): 290 to 676 s each on 16 vCPUs (AMD EPYC, Intel Xeon).", "a r²SCAN relaxation in VASP, with the guest's force constants, 4 runs (109 atoms): 1,979 to 3,175 s each on 32 vCPUs (AMD EPYC, Intel Xeon).", "a r²SCAN search for a saddle in VASP, with the guest's force constants and a descent to its ends, 4 runs (109 atoms): 1,051 to 1,292 s each on 32 vCPUs (AMD EPYC, Intel Xeon).", "PBEsol single points in VASP, with and without spin, 2 runs (109 atoms): 1,023 to 1,424 s each on 16 vCPUs (AMD EPYC)."]}